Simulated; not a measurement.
{"guest": "Ti", "face": "RuAl(110)", "about": "Ti in place of Ru, from the face inwards. That bears on whether it gathers at the face of a growing film of RuAl, or is buried in it. The face was cut from the crystal with a = 2.99 Å, with Al and Ru outermost. In r²SCAN+rVV10 a thinner clean slab has a lower magnetic state, which isn't used.", "method": "Plane-wave PAW DFT in VASP 6.6.1, with its usual datasets at 450 eV. rev-vdW-DF2 made the structures, from the proposals of the learned potential PET-MAD. RPBE, BEEF-vdW and r²SCAN+rVV10 are single points on those, with all lengths scaled to each one's own lattice. The face is an ideal one, in a small cell with no other defect, and energies are electronic unless they say otherwise. The slab is Al36Ru36, 10.6 Å thick with its lowest 24 atoms held, in a cell of 0.76 nm² by 24.1 Å. Its k-mesh is 3×3 for structures and 4×4 shifted for energies, which are extrapolated from a Gaussian smearing of 0.2 eV, and have a dipole correction. The slab's runs have no spin, and each state was tested for a magnet from one start in rev-vdW-DF2. Against rev-vdW-DF2's, lengths are +1.0% in RPBE, +0.6% in BEEF-vdW, -0.4% in r²SCAN+rVV10. The guest is counted from solid Ti, and the atom that it replaces from solid Ru, which needn't be in equilibrium with this compound.", "search": "One Ru atom was replaced in each of 3 of its planes. At each site, PET-MAD relaxed 32 starts up to 1.5 Å off the site, and DFT the lowest one or two that stayed within 2.4 Å of it and left the other atoms on theirs. Any structure in which whole planes of the film had slid was set aside, even if lower, since these values are for the unfaulted film. The guest may be lower between the atoms, on top of the face, or where a neighbour has filled the site, none of which is sought here, and nor is any barrier.", "known_errors": ["Our check against measurements, mostly quoted ones, had only lone atoms in pure metals, with no halogen and only two on a lattice site. It added the interstitials' zero-point energies. For the deepest H's energy against the enthalpy of solution in the bulk, in 14 cases (H), rev-vdW-DF2 was off by a mean 0.11 eV (24% of their mean size), and by 21% in the changes between them, which met our mark. The first figure is 42% in RPBE, 52% in BEEF-vdW and 23% in r²SCAN+rVV10. For the face's state against the deepest, beside the enthalpy of segregation, in 15 cases (C, S, Si and H), rev-vdW-DF2 was off by a mean 0.29 eV (23% of their mean size), and by 56% in the changes between them, which missed our mark. The first figure is 25% in RPBE, 25% in BEEF-vdW and 30% in r²SCAN+rVV10. Those on a lattice site were off by 0.70 eV (50%) and 0.75 eV (79%), against measurements that we had marked beforehand as weak.", "In random samples, the differences between a case's states and tops moved by a mean 0.01 eV (1% of their mean size) and at most 0.10 eV, in 174 cases, with two more k-points each way in rev-vdW-DF2. Lone atoms' formation energies then moved by a mean 0.01 eV (1% of their mean size) and at most 0.14 eV, in 171 cases. The Bader charges' grid wasn't tested.", "Our DFT code, a second code with its own datasets, differed on the energies between states and tops by a mean 0.02 eV (1% of their mean size) and at most 0.14 eV, in 122 cases, and in r²SCAN+rVV10 by a mean 0.02 eV (1% of their mean size) and at most 0.15 eV, in 122 cases. It didn't repeat the formation energies.", "On lattice sites, a larger slab moved those differences in rev-vdW-DF2 by a mean 0.11 eV (13% of their mean size) and at most 0.53 eV, in 18 cases, and the formation energies by a mean 0.09 eV (5% of their mean size) and at most 0.59 eV, in 20 cases.", "Between the atoms, a larger slab moved those differences in rev-vdW-DF2 by a mean 0.08 eV (4% of their mean size) and at most 0.37 eV, in 9 cases, and the formation energies by a mean 0.05 eV (4% of their mean size) and at most 0.20 eV, in 9 cases.", "With three times the starts, on the same potential, 1 of 119 states and 1 of 15 tops were new or over 0.05 eV lower."], "sites": [{"site_under_the_outermost_atoms_Å": 0.0, "the_guest_lies": "in the site", "formation_energy_eV": {"rev-vdW-DF2": -0.76, "RPBE": -0.6, "BEEF-vdW": -0.53, "r²SCAN+rVV10": -0.75, "range": "0.23 eV, 35% of their mean size", "signs": "agree"}, "energy_over_that_at_4.2_Å_eV": {"rev-vdW-DF2": -0.69, "RPBE": -0.55, "BEEF-vdW": -0.52, "r²SCAN+rVV10": -0.62, "range": "0.17 eV, 29% of their mean size", "signs": "agree"}, "in_rev-vdW-DF2": {"move_off_the_site_Å": 0.17, "height_over_the_clean_face's_outermost_atoms_Å": -0.19, "nearest_neighbours_Å": {"Ru": [2.59, 2.6, 2.87, 2.87], "Al": [2.65, 2.65, 2.75, 2.75, 2.81, 2.81]}, "bader_charge_e": 1.05, "largest_move_of_a_film_atom_Å": 0.28, "it_and_its_neighbours_Å": "Ti 0.00 0.00 -0.19; Ru -1.84 -0.64 -1.90; Ru 1.84 0.64 -1.91; Al -0.55 1.56 -2.26; Al 0.55 -1.56 -2.26; Al 1.51 2.28 0.07; Al -1.51 -2.28 0.07; Al -2.69 0.78 0.10; Al 2.69 -0.77 0.09; Ru 0.98 -2.69 -0.01; Ru -0.98 2.69 -0.01"}}, {"site_under_the_outermost_atoms_Å": 2.1, "the_guest_lies": "in the site", "formation_energy_eV": {"rev-vdW-DF2": -1.09, "RPBE": -0.94, "BEEF-vdW": -0.88, "r²SCAN+rVV10": -1.07, "range": "0.21 eV, 21% of their mean size", "signs": "agree"}, "energy_over_that_at_4.2_Å_eV": {"rev-vdW-DF2": -1.03, "RPBE": -0.88, "BEEF-vdW": -0.87, "r²SCAN+rVV10": -0.94, "range": "0.16 eV, 17% of their mean size", "signs": "agree"}, "in_rev-vdW-DF2": {"move_off_the_site_Å": 0.37, "height_over_the_clean_face's_outermost_atoms_Å": -1.75, "nearest_neighbours_Å": {"Ru": [2.43, 2.43, 2.89, 2.9], "Al": [2.72, 2.72, 2.75, 2.75, 2.76, 2.76, 2.92, 2.92]}, "bader_charge_e": 1.11, "largest_move_of_a_film_atom_Å": 0.46, "it_and_its_neighbours_Å": "Ti 0.00 0.00 -1.75; Ru 1.73 0.60 -0.14; Ru -1.73 -0.60 -0.14; Al -1.53 -2.21 -2.14; Al 1.53 2.22 -2.14; Al 2.61 -0.75 -2.13; Al -2.61 0.76 -2.13; Al 0.58 -1.67 0.37; Al -0.58 1.68 0.37; Ru 0.96 -2.71 -2.07; Ru -0.96 2.71 -2.07; Al 0.50 -1.42 -4.24; Al -0.50 1.42 -4.24"}}, {"site_under_the_outermost_atoms_Å": 4.2, "the_guest_lies": "in the site", "formation_energy_eV": {"rev-vdW-DF2": -0.06, "RPBE": -0.05, "BEEF-vdW": -0.01, "r²SCAN+rVV10": -0.12, "range": "0.11 eV, of values near zero", "signs": "too near zero to tell"}, "in_rev-vdW-DF2": {"move_off_the_site_Å": 0.17, "height_over_the_clean_face's_outermost_atoms_Å": -4.05, "nearest_neighbours_Å": {"Ru": [2.69, 2.69, 2.86, 2.87, 3.03, 3.03], "Al": [2.69, 2.69, 2.71, 2.72, 2.74, 2.74, 2.81, 2.81]}, "bader_charge_e": 1.09, "largest_move_of_a_film_atom_Å": 0.25, "it_and_its_neighbours_Å": "Ti 0.00 0.00 -4.05; Ru -1.85 -0.65 -2.21; Ru 1.85 0.65 -2.21; Al 0.54 -1.55 -1.92; Al -0.54 1.55 -1.92; Al -1.55 -2.22 -4.22; Al 1.55 2.22 -4.22; Al 2.63 -0.74 -4.22; Al -2.63 0.75 -4.22; Al 0.51 -1.44 -6.41; Al -0.51 1.45 -6.41; Ru 0.96 -2.69 -4.19; Ru -0.95 2.70 -4.19; Ru -1.95 -0.69 -6.28; Ru 1.95 0.69 -6.28"}}], "run_times": ["rev-vdW-DF2 single points on a crystal at several volumes in VASP, 3 runs (2 atoms): 370 to 539 s each on 16 vCPUs (AMD EPYC).", "RPBE single points on a crystal at several volumes in VASP, 3 runs (2 atoms): 29 to 63 s each on 16 vCPUs (AMD EPYC).", "BEEF-vdW single points on a crystal at several volumes in VASP, 3 runs (2 atoms): 378 to 542 s each on 16 vCPUs (AMD EPYC).", "r²SCAN+rVV10 single points on a crystal at several volumes in VASP, 3 runs (2 atoms): 96 to 160 s each on 16 vCPUs (AMD EPYC).", "a search with the learned potential PET-MAD, 4 runs (72 atoms): 50 to 64 s each on 16 vCPUs (AMD EPYC).", "rev-vdW-DF2 relaxation of a slab in VASP, with the learned potential PET-MAD choosing the steps, 5 runs (72 atoms): 670 to 1,672 s each on 16 vCPUs (AMD EPYC, Intel Xeon).", "rev-vdW-DF2 single point on a slab in VASP, with Bader's charges by critic2, 4 runs (72 atoms): 677 to 1,071 s each on 16 vCPUs (AMD EPYC, Intel Xeon).", "RPBE, BEEF-vdW and r²SCAN+rVV10 single points on a slab in VASP, 4 runs (72 atoms): 2,503 to 4,296 s each on 16 vCPUs (AMD EPYC, Intel Xeon).", "rev-vdW-DF2 test for spin in VASP, 4 runs (72 atoms): 2,019 to 5,245 s each on 16 vCPUs (AMD EPYC, Intel Xeon)."]}